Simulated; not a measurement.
{"formula": "La3InS6", "space_group": "P2_12_12", "property": "spin–orbit splittings at the band edges", "method": {"name": "r²SCAN with spin–orbit coupling", "program": "dft", "known_error": "In our tests on 11 semiconductors with no atom heavier than tellurium, r²SCAN's split-off energies were typically 5% under the measured ones (in Carrier and Wei, arXiv:cond-mat/0403409), while its gaps are usually too narrow, and its spin splittings have had only one test against measurement (Sakano et al., arXiv:1205.3005)."}, "notes": ["The bands, and so the gap, were made self-consistent with spin–orbit coupling, with no atom moved.", "The remaining notes are on the crystal's structure and ground state.", "The gap in r²SCAN is typically 20 to 30% too narrow, by our tests."], "structure": {"cell": {"a": 14.012, "b": 17.003, "c": 4.09}, "sites": [["La", "4c", 0.0355, 0.2203, 0.2474], ["La", "4c", 0.1914, 0.6421, 0.2463], ["La", "4c", 0.2486, 0.3899, 0.2427], ["In", "2a", 0, 0, 0.9244], ["In", "2b", 0, 0.5, 0.7462], ["S", "4c", 0.0193, 0.3984, 0.2461], ["S", "4c", 0.103, 0.912, 0.2628], ["S", "4c", 0.1058, 0.1068, 0.7489], ["S", "4c", 0.114, 0.7432, 0.7476], ["S", "4c", 0.1767, 0.2823, 0.7447], ["S", "4c", 0.1861, 0.5168, 0.7459]], "relaxed_in": "r²SCAN", "starting_structure": "a measured one from the Crystallography Open Database"}, "values": {"r²SCAN_gap_without_the_coupling_eV": 1.4, "r²SCAN_gap_with_the_coupling_eV": 1.38, "valence_top_at": "Γ", "conduction_bottom_at": "Γ", "valence_spin_splitting_meV": 0, "valence_spin_splitting_coefficient_α_eV_Å": "under 0.05", "conduction_spin_splitting_meV": 0, "conduction_spin_splitting_coefficient_α_eV_Å": "under 0.05"}, "ground_state": {"method": "r²SCAN", "program": "dft", "energy_above_hull_meV_per_atom": 0, "magnetic_order": "none"}, "notes_on_the_results": {"notes": ["Without the coupling, neither edge is a threefold level that lies clear of the other bands, so no split-off energy is given.", "Spins at the valence edge: the band's two branches lie within 1 meV of each other. Near Γ they have no splitting that is linear in k, or one with a coefficient under 0.05 eV Å. The fit gives about 0.021, which is too small to be resolved here.", "Spins at the conduction edge: the band's two branches lie within 1 meV of each other. Near Γ they have no splitting that is linear in k, or one with a coefficient under 0.05 eV Å. The fit gives about 0.008, which is too small to be resolved here."]}, "run_times": {"this_property": ["r²SCAN+SOC single point with band energies (40 atoms, 10 k-points, with a search for the band edges over many further k-points): 11 min on 16 vCPUs (AMD EPYC)."]}}